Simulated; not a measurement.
{"formula": "Cs2Ce2Se3S", "space_group": "P3m1", "property": "relaxed structure and formation energy", "method": {"name": "r²SCAN+rVV10", "program": "dft"}, "notes": ["A learned potential took the relaxation's first steps, and DFT finished it. No distortion of lower symmetry was looked for, except any that an order of spins or orbitals brings, so the crystal may be unstable against one.", "The hull is built from a list of measured and predicted phases of these elements, in the same method. Most of those were relaxed by a learned potential and then loosely by DFT, which in a few left the potential's cell as it was.", "A label such as Cs1 counts that element's sites, in the structure's order.", "The formation energy is relative to bcc Cs, fcc Ce, trigonal Se and orthorhombic S₈.", "Our list of phases has no other structure of this formula, so none was compared.", "r²SCAN leaves the 4f electron of trivalent Ce at the Fermi level, which can make an insulator a metal. A partly filled 4f shell has several states in r²SCAN, and a calculation can end in one that is up to 0.1 eV per atom above the lowest.", "Its gap is called direct or indirect in the zone of the magnetic cell, which is twice as large as the crystal's primitive cell and folds its bands.", "r²SCAN+rVV10 can choose the wrong magnetic order, or give one to a crystal that really has none.", "The moment on Ce is the spin alone, without the orbital moment, which opposes the spin and is usually larger."], "caution": "Some of these results are doubtful; see the notes after them.", "values": {"formation_energy_eV_per_atom": -2.049, "energy_above_hull_meV_per_atom": 2, "cohesive_energy_eV_per_atom": 4.73, "band_gap_eV": 0.9, "gap_is_direct": true, "least_direct_gap_eV": 0.9, "density_g_per_cm3": 4.98, "volume_Å3_per_atom": 33.95, "magnetic_order": "antiferromagnetic", "kind_of_order_is_decided_in_this_method": false, "net_moment_μB_per_formula_unit": 0.0, "dimensions_of_bonding": 3, "is_polar": true, "nearest_neighbours_Å": {"Ce–S": 2.9, "Ce–Se": 2.99, "Cs–S": 3.54, "Cs–Se": 3.59}, "neighbours": {"Cs1": "3 S at 3.54 Å and 3 Se at 3.59 Å [CsS₃Se₃ trigonal prism]", "Cs2": "6 Se (3 at 3.59 and 3 at 3.60 Å) [CsSe₆ trigonal prism]", "Ce1": "3 S at 2.90 Å and 3 Se at 3.00 Å [CeS₃Se₃ octahedron, angles 85 to 97°]", "Ce2": "6 Se at 2.99 Å [CeSe₆ octahedron, angles 86 to 94°]", "Se1, Se2 and Se3": "3 Ce at 2.99 to 3.00 Å and 3 Cs at 3.59 to 3.60 Å", "S": "3 Ce at 2.90 Å and 3 Cs at 3.54 Å"}, "lowest_mixture_of_other_formulas": [{"formula": "CsCeSe2", "space_group": "R-3m", "share_of_atoms": 0.75, "formation_energy_eV_per_atom": -2.023, "structure_is_by_analogy": true}, {"formula": "CsCeS2", "space_group": "P6_3/mmc", "share_of_atoms": 0.25, "formation_energy_eV_per_atom": -2.132, "structure_is_by_analogy": true}], "energy_above_that_mixture_meV_per_atom": 2}, "structure": {"cell": {"a": 4.364, "c": 16.467}, "sites": [["Cs", "1a", 0, 0, 0], ["Cs", "1b", "1/3", "2/3", 0.4925], ["Ce", "1c", "2/3", "1/3", 0.2387], ["Ce", "1c", "2/3", "1/3", 0.7465], ["Se", "1a", 0, 0, 0.3373], ["Se", "1a", 0, 0, 0.6488], ["Se", "1b", "1/3", "2/3", 0.8446], ["S", "1b", "1/3", "2/3", 0.1511]], "relaxed_in": "r²SCAN+rVV10", "before_relaxation": {"source": "a calculated one from the Open Quantum Materials Database", "space_group": "P3m1", "cell": {"a": 4.427, "c": 16.688}, "sites": [["Cs", "1a", 0, 0, 0], ["Cs", "1b", "1/3", "2/3", 0.4905], ["Ce", "1c", "2/3", "1/3", 0.2383], ["Ce", "1c", "2/3", "1/3", 0.7453], ["Se", "1a", 0, 0, 0.3378], ["Se", "1a", 0, 0, 0.6468], ["Se", "1b", "1/3", "2/3", 0.8445], ["S", "1b", "1/3", "2/3", 0.15]]}}, "notes_on_the_results": {"notes": ["Through its 3 Se and 3 S, Ce1 shares edges with 6 Ce. Through its 6 Se, Ce2 shares edges with 6 Ce. That count leaves out Cs.", "The magnetic order is undecided, since the lowest states are too close to rank with confidence.", "Beside the open 4f shell of trivalent Ce, the gap in r²SCAN+rVV10 usually opens at the 4f levels, and one of this size was typically a third of HSE06's in our tests."], "on_the_method": {"known_error": "On compounds with a large volume per atom in our tests, it missed measured formation enthalpies by 0.06 eV per atom and volumes by 1.7% on average. Its competing phases and elements may have used any of our builds. Put on one zero, their energies agreed within 0.13 meV per atom in nine of ten, but about one magnetic run in fifty ended in another state."}}, "run_times": {"relaxation_and_ground_state": ["The learned potential PET-MAD, first guess at the structure, which DFT may not use (8 atoms): 11 s on 4 vCPUs (Intel Xeon).", "r²SCAN+rVV10 single point, 3 runs (8 atoms, spin-polarised): from 2.0 min (36 k-points) to 5.0 min (144 k-points, light settings) on 4 vCPUs, summing to 9.2 min.", "r²SCAN+rVV10 single point, 14 runs (spin-polarised): from 73 s (8 atoms, 256 k-points, light settings) to 28 min (32 atoms, 36 k-points, light settings) on 16 vCPUs, summing to 86 min.", "r²SCAN+rVV10 relaxation, 2 runs (8 atoms, spin-polarised): 2.4 min (300 k-points, 2 steps) and 2.6 min (98 k-points, 6 steps) on 16 vCPUs (AMD EPYC).", "r²SCAN+rVV10 single point (8 atoms, 144 k-points, light settings): 21 s on 4 vCPUs (Intel Xeon).", "r²SCAN+rVV10 single point with band energies, 4 runs (16 atoms, 80 k-points, spin-polarised): from 3.6 min (bands at 41 k-points) to 8.8 min (bands at 101 k-points) on 16 vCPUs, summing to 22 min.", "Together these used 31 vCPU-hours."]}}